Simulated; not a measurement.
{"formula": "LiCo(SO4)F", "space_group": "P-1", "property": "magnetic ground state among collinear orders", "method": {"name": "r²SCAN+U (U = 2.3 eV on Co)", "program": "dft", "known_error": "On oxides and halides with a U in our tests, it told rightly whether a magnet has a net moment or is an antiferromagnet in 158 of 184, missed measured ordered moments by 0.3 μB on average, and gave an order to 10 of 11 that really have none. Its competing phases and elements may have used one too. Put on one zero, their energies agreed within 0.13 meV per atom in nine of ten, but about one magnetic run in fifty ended in another state."}, "notes": ["The moments are spins alone, and a site's is that within a sphere whose radius is about 0.4 of its atom's shortest bond.", "A label such as Co1 counts that element's sites, in the structure's order.", "In our tests on oxides, the gap in r²SCAN with a U missed measured ones by 0.5 eV on average, and was about as often too wide as too narrow."], "caution": "Some of these results are doubtful; see the notes after them.", "values": {"magnetic_order": "antiferromagnetic", "kind_of_order_is_decided_in_this_method": true, "net_moment_μB_per_formula_unit": 0.0, "site_moments_μB": {"Co1": [2.61, -2.61], "Co2": [2.62, -2.62]}, "list_of_orders": [{"order": "the ground state's order (spins opposed in all of the Co1–Co2 pairs at 3.61 Å, all of the Co1–Co1 pairs at 5.16 Å and all at 5.43 Å)", "energy_meV_per_magnetic_atom": -5.6}, {"order": "spins opposed in all of the Co1–Co2 pairs at 3.61 Å, none of the Co1–Co1 pairs at 5.16 Å and all at 5.43 Å", "energy_meV_per_magnetic_atom": -5.5}, {"order": "spins opposed in all of the Co1–Co2 pairs at 3.61 Å, none of the Co1–Co1 pairs at 5.16 Å and none at 5.43 Å", "energy_meV_per_magnetic_atom": -4.6}, {"order": "parallel spins", "energy_meV_per_magnetic_atom": 0}]}, "structure": {"cell": {"a": 5.163, "b": 5.433, "c": 7.217, "alpha": 106.47, "beta": 108.25, "gamma": 99.05}, "sites": [["Li", "2i", 0.281, 0.6485, 0.3049], ["Co", "1a", 0, 0, 0], ["Co", "1b", 0, 0, 0.5], ["S", "2i", 0.3231, 0.6441, 0.7525], ["O", "2i", 0.088, 0.646, 0.8292], ["O", "2i", 0.2861, 0.7824, 0.5995], ["O", "2i", 0.3208, 0.3643, 0.6456], ["O", "2i", 0.4027, 0.2314, 0.0729], ["F", "2i", 0.1296, 0.918, 0.2604]], "relaxed_in": "r²SCAN+U (U = 2.3 eV on Co)", "starting_structure": "a calculated one from the Materials Project"}, "ground_state": {"method": "r²SCAN+U", "program": "dft", "energy_above_hull_meV_per_atom": 6}, "notes_on_the_results": {"notes": ["By their coarse meshes of k-points, the list's energies can be several meV off.", "Spins are opposed in all of the Co1–Co2 pairs at 3.61 Å and in all of the Co1–Co1 pairs at 5.16 Å. The spins form alternating (−1 1 2) layers, 2.6 Å apart.", "This is the lowest state found from 13 collinear starts. The list's distances and energies, per Co, are from rougher runs with fewer k-points, on the structure relaxed from parallel spins. With the full k-points, and relaxed only where that promised a gain, this state lies 5.6 meV per Co below parallel spins. Relaxing this order promised next to no gain, so its structure is the one to which the parallel start relaxed. The list leaves out further states, from −4.3 up.", "The electrons with a U may settle in several states, and this is the lowest that a search found in this cell."]}}